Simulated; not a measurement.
{"formula": "BaNi", "space_group": "P6_3/mmc", "property": "one free layer's structure and bands, and the energy to peel it off the crystal", "method": {"name": "r²SCAN+rVV10", "program": "dft", "known_error": "Layers with moments or a Hubbard U are all but untested against measurement, and in our tests of r²SCAN+rVV10 on others its exfoliation energies lay within the wide scatter of measurements for three crystals and 35% under the one measurement for a fourth, and of gapless layers only graphene has been compared, whose work function it put 0.3 eV too low."}, "notes": ["The layer's values leave out spin–orbit coupling.", "The free layer keeps the order of spins that it has within the crystal, though the crystal as a whole is antiferromagnetic, and no other was tried.", "r²SCAN can give a metal moments that the real one lacks, so the layer's may be false, and so may the bands that it has with them.", "The layer was relaxed with about 14 Å of vacuum between its images, keeping its symmetry, and wasn't tested for distortions or unstable vibrations. Its cell is converged to about 0.3% by its stress, with any steps made between relaxations in fixed cells.", "The space group and the ground state are the bulk crystal's, as are the sizes of the errors in the later notes, though their warnings about the method hold for the layer too."], "caution": "Some of these results are doubtful; see the notes after them.", "values": {"exfoliation_energy_meV_per_Å2": 38.8, "exfoliation_energy_meV_per_atom": 147, "layer_band_gap_eV": 0.0, "layer_states_at_fermi_level_per_eV_per_atom": 0.52, "layer_work_function_eV": 2.76, "layer_magnetic_order": "ferromagnetic", "layer_net_moment_μB_per_formula_unit": 0.71, "layer_thickness_between_outermost_nuclei_Å": 4.1, "layer_strain_when_freed_percent": 0.0, "layer_spacing_in_the_crystal_Å": 8.43, "shortest_contact_between_layers_Å": 4.93}, "structure": {"free_layer": {"layer_group_in_its_standard_setting": "p6/mmm", "cell": {"a": 4.182, "b": 4.182, "gamma": 120.0}, "columns": ["element", "x", "y", "height_Å", "moment_within_its_sphere_μB"], "atoms": [["Ba", 0.0, 0.0, -2.051, -0.03], ["Ba", 0.0, 0.0, 2.051, -0.03], ["Ni", 0.3333, 0.6667, 0.0, -0.45], ["Ni", 0.6667, 0.3333, 0.0, -0.45]], "relaxed_in": "r²SCAN+rVV10"}, "bulk_crystal": {"cell": {"a": 4.182, "c": 16.855}, "sites": [["Ba", "4f", "1/3", "2/3", 0.6276], ["Ni", "2b", 0, 0, 0.25], ["Ni", "2c", "1/3", "2/3", 0.25]], "relaxed_in": "r²SCAN+rVV10", "starting_structure": "a calculated one from the Open Quantum Materials Database"}}, "ground_state": {"method": "r²SCAN+rVV10", "program": "dft", "energy_above_hull_meV_per_atom": 39, "magnetic_order": "antiferromagnetic", "kind_of_order_is_decided_in_this_method": false}, "notes_on_the_results": {"notes": ["Those differ slightly, which adds to the error of any difference between the runs, and can by itself fail a check.", "The shortest contact between the crystal's layers is Ba–Ba, which may be partly a chemical bond, unlike those in the van der Waals crystals of our tests.", "The remaining notes are on the crystal's structure and ground state.", "The magnetic order is undecided, since the lowest states are too close to rank with confidence. DFT often gives a metal weak moments that the real one lacks, so this one's may not be real."]}, "run_times": {"this_property": ["r²SCAN+rVV10 single point, 2 runs (8 atoms, 676 k-points, spin-polarised): 17 to 90 s each on 16 vCPUs (AMD EPYC).", "r²SCAN+rVV10 single point, 2 runs (4 atoms, 169 k-points, spin-polarised, cell with vacuum): 42 to 44 s each on 4 vCPUs (AMD EPYC).", "r²SCAN+rVV10 relaxation in a fixed cell, 2 runs (4 atoms, 169 k-points, spin-polarised, cell with vacuum, 3 steps): 29 to 36 s each on 16 vCPUs (AMD EPYC).", "r²SCAN+rVV10 single point with band energies (4 atoms, 169 k-points, bands at 96 k-points, spin-polarised, cell with vacuum): 21 s on 16 vCPUs (AMD EPYC).", "Together these used 57 vCPU-minutes."]}}